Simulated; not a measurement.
{"formula": "Si5O(PO4)6", "space_group": "R-3", "property": "point defect", "of": {"defect": "interstitial Si"}, "method": {"name": "DD-RSH-CAM supercell at one k-point, with the atoms held where r²SCAN left them after a search in PBEsol, and corrected for its size", "program": "VASP 6.6.1, with our DFT code for the band gap and the permittivities, and pydefect 0.10.1 for the correction"}, "notes": ["Charges from +4 to −4 were calculated, in a supercell of 108 atoms whose images lie 9.3 Å apart. There, at one mean-value k-point, away from Γ, VASP relaxed 30 defect structures with PBEsol, and then, with r²SCAN, the best at each charge that the defect held. A relaxation stops, often at its first step in the second functional, once it is predicted to gain under 4 meV more in the first or 8 meV in the second, and that gain is counted. One that runs out of steps may have up to 50 meV left. The size correction (after Kumagai and Oba) uses a static permittivity of 5.0 to 5.4 by axis.", "Each charge's spin was chosen at a k-point that splits degenerate levels, and in PBEsol unless another came close there, so a higher one may be the true one. Only its likeliest places were calculated, so a lower one may have been missed. Only the nearest neighbours are listed, so longer bonds may be left out.", "The remaining notes are on the crystal's structure and ground state.", "The gap in r²SCAN is typically 20 to 30% too narrow, by our tests."], "caution": "Some of these results are doubtful; see the notes after them.", "values": {"host_band_gap_eV": 10.91, "stable_charges": [4, 2, 0, -1, -2, -3], "further_charges_may_be_stable": true, "transition_levels": [{"charges": "+4/+2", "above_valence_band_eV": 2.51, "below_conduction_band_eV": 8.41}, {"charges": "+2/0", "above_valence_band_eV": 6.29, "below_conduction_band_eV": 4.63}, {"charges": "0/-1", "above_valence_band_eV": 8.34, "below_conduction_band_eV": 2.57}, {"charges": "-1/-2", "above_valence_band_eV": 9.05, "below_conduction_band_eV": 1.87}, {"charges": "-2/-3", "above_valence_band_eV": 10.42, "below_conduction_band_eV": 0.49}]}, "structure": {"cell": {"a": 7.868, "c": 24.196}, "sites": [["Si", "3a", 0, 0, 0], ["Si", "6c", 0, 0, 0.1799], ["Si", "6c", 0, 0, 0.4342], ["P", "18f", 0.0191, 0.2856, 0.9075], ["O", "3b", 0, 0, 0.5], ["O", "18f", 0.0206, 0.8188, 0.4101], ["O", "18f", 0.0647, 0.2092, 0.9593], ["O", "18f", 0.0804, 0.8742, 0.7783], ["O", "18f", 0.0828, 0.87, 0.1374]], "relaxed_in": "r²SCAN", "starting_structure": "a calculated one from the Materials Project"}, "ground_state": {"method": "r²SCAN", "program": "our DFT code", "energy_above_hull_meV_per_atom": 0, "magnetic_order": "none"}, "notes_on_the_results": {"notes": ["VASP then ran DD-RSH-CAM on nine of the defect's structures and on the perfect cell, with the atoms held. Those are the states that were stable in r²SCAN or might become so, and the hybrid hasn't tested any other charge. The valence-band top is the perfect cell's highest level, moved by r²SCAN's step from its k-point to the true top, and the gap of 10.9 eV is DD-RSH-CAM's by our DFT code. DD-RSH-CAM's share of exact exchange falls from 100% at short range to 41% at long range, which is the inverse of the crystal's electronic permittivity, and is half way between at 0.3 Å.", "As the Fermi level rises through the gap, the defect's charge goes from +4 to +2, then 0, then −1, then −2, then −3. (+4/+2) lies 2.51 eV above the valence-band top and 8.41 eV below the conduction-band bottom. It takes more than one electron at once (negative U), and there the charge +3 lies 2.67 eV higher. (+2/0) lies 6.29 eV above the valence-band top and 4.63 eV below the conduction-band bottom. It takes more than one electron at once, but there the charge +1 lies 0.10 eV higher, so near that a negative U isn't shown. (0/−1) lies 8.34 eV above the valence-band top and 2.57 eV below the conduction-band bottom. (−1/−2) lies 9.05 eV above the valence-band top and 1.87 eV below the conduction-band bottom. (−2/−3) lies 10.42 eV above the valence-band top and 0.49 eV below the conduction-band bottom.", "Counting from the valence-band top, the study from r²SCAN's energies, in HSE06's gap of 7.8 eV, has (+4/+2) at 0.46 eV; (+2/0) at 3.98 eV; (0/−1) at 5.99 eV; (−1/−2) at 6.69 eV. That puts (+4/+2) 7.38 eV, (+2/0) 3.87 eV, (0/−1) 1.85 eV and (−1/−2) 1.16 eV below HSE06's conduction-band bottom.", "At a charge of +2, it has 3 O at 1.85 Å. At a charge of 0, it has 1 O at 1.63 Å, and one O atom has moved 1.3 Å off its site. At a charge of +4, it has 5 O at 1.67 to 1.90 Å, and one P atom has moved 1.0 Å off its site. At a charge of −1, with one unpaired electron and 45% of the atoms' spin on one Si, it has 1 O at 1.65 Å, and one O atom has moved 1.5 Å off its site. At a charge of −2, it has 1 O at 1.66 Å, and one O atom has moved 1.5 Å off its site.", "At a charge of +4, DD-RSH-CAM leaves a force of 1.4 eV/Å, net of any in the perfect cell, on an atom, so that state might gain up to some tenths of an eV by relaxing.", "At a charge of +4 at least one starting structure didn't settle, or rearranged the whole cell, and is left out.", "In the study in r²SCAN, the last hole at a charge of +4 is bound hardly more deeply, if at all, than one that traps itself in the perfect crystal, which gains 0.84 eV with its self-interaction avoided. So it may belong or pass to the host, and that charge may not be stable. In the study in r²SCAN, the last electron at a charge of −2 and −3 is bound hardly more deeply, if at all, than one that traps itself in the perfect crystal, which gains 1.28 eV with its self-interaction avoided. So it may belong or pass to the host, and those charges may not be stable. In our tests on nine oxides of Zn, Cd or main-group metals, DD-RSH-CAM's gap was always wider than the measured one, by 0.7 eV on average. So this gap may be too wide, and levels may lie nearer one edge or both than is given."], "on_the_method": {"known_error": "This sort of defect wasn't checked systematically, but donors' levels deeper than 0.1 eV were 0.4 eV from measured ones on average, and anion vacancies' 0.2 eV."}}, "run_times": {"this_property": ["Our DFT code, r²SCAN DFPT permittivity and Born charges with their ground state (36 atoms, 25 k-points, further k-points of its own for the field's response): 21 s on 16 vCPUs (AMD EPYC).", "Our DFT code, RPA@r²SCAN dielectric matrix at one q-point with its ground state (36 atoms, 1 k-point, 1,804 empty bands, 150 eV screening cutoff): 44 s on 16 vCPUs (AMD EPYC).", "Our DFT code, DD-RSH-CAM single point (36 atoms, 16 k-points): 63 s on 16 vCPUs (AMD EPYC).", "Our DFT code, DD-RSH-CAM's screened stand-in single point with band energies (36 atoms, 16 k-points, bands at 1 k-point): 82 s on 16 vCPUs (AMD EPYC).", "Our DFT code, r²SCAN single point (36 atoms, 25 k-points): 10 s on 4 vCPUs (AMD EPYC).", "Our DFT code, HSE06 single point with band energies (36 atoms, 16 k-points, bands at 1 k-point): 66 s on 16 vCPUs (AMD EPYC).", "Our DFT code, r²SCAN single point with band energies (36 atoms, 4×4×4 k-mesh, bands at 4 k-points): 8 s on 16 vCPUs (AMD EPYC).", "Our DFT code, r²SCAN DFPT Γ-point phonons, permittivity and Born charges with their ground state (36 atoms, 25 k-points, further k-points of its own for the field's response): 82 s on 16 vCPUs (AMD EPYC).", "pydefect, finite-size charge corrections, 42 runs: 2 to 3 s each on 4 vCPUs (AMD EPYC), summing to 1.8 min.", "Its runs, timed or not, include those on the perfect crystal, and the semilocal search for the defect's structures."]}}